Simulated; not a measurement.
{"formula": "SmScO3", "space_group": "Pnma", "property": "the elastic constants, and the bulk, shear and Young's moduli", "method": {"name": "small strains, starting from the crystal as relaxed in LAK", "program": "VASP 6.6.1", "run_in": "LAK", "as_run": ["VASP strained the relaxed crystal, in LAK."], "in_general": "The cell is strained slightly along each independent direction, its atoms are relaxed, and the elastic constants are read from the stresses, in the ground state's own method and magnetic order. The moduli are Hill's means for a dense polycrystal at 0 K. They say how a perfect crystal gives at first, and nothing of when it yields or breaks. Our DFT code, VASP or ABINIT gives the forces and stresses, and our own scripts fit the constants to them. Outside our DFT code they also relax the atoms, and they correct VASP's stress for its cutoff.", "caveats": ["Our PAW files hold the 4f electrons of Sm in the core, as those of a trivalent ion, so its 4f moments and levels are left out unless a method treats that shell by name."]}, "notes": ["VASP strained the relaxed crystal, in LAK."], "caution": "Some of these results are doubtful; see the notes after them.", "values": {"bulk_modulus_in_GPa": null, "shear_modulus_in_GPa": null, "Young's_modulus_in_GPa": null}, "structure": {"cell": {"a": 5.817, "b": 8.04, "c": 5.56}, "sites": [["Sm", "4c", 0.0579, 0.25, 0.484], ["Sc", "4a", 0, 0, 0], ["O", "4c", 0.4539, 0.25, 0.6161], ["O", "8d", 0.1966, 0.5607, 0.6947]], "relaxed_in": "LAK", "starting_structure": "a measured one from the Crystallography Open Database"}, "notes_on_the_results": {"notes": ["Stiffness: no reliable result. Two cells with opposite strains lie on average 0.07 meV per atom lower than they would if their stress were linear in the strain, so the stresses give no reliable elastic constants. That happens where the atoms are about to shift off their places, and any strain of that kind tips them.", "A linear fit to the stresses all the same gives, in GPa, C₁₁ = 307, C₁₂ = 118, C₁₃ = 125, C₂₂ = 254, C₂₃ = 114, C₃₃ = 294, C₄₄ = 89.6, C₅₅ = 84.1, C₆₆ = 106 (atoms relaxed under strains of about 1%, x along a and y in the plane of a and b). Hill's mean of those gives a bulk modulus of 173 GPa and a shear modulus of 88.5 GPa. These numbers may be far off, and don't count as results."]}, "run_times": {"this_calculation": ["The learned potential PET-OMat, finite-difference Hessian to precondition DFT's relaxation, 7 runs (20 atoms): 11 to 13 s each on 4 vCPUs (Intel Xeon), summing to 81 s.", "VASP, LAK relaxation in a fixed cell for the elastic constants, 7 runs (20 atoms, 72 k-points): from 5.2 min (2 steps) to 11 min (4 steps) on 16 vCPUs, summing to 57 min.", "Together these used 15 vCPU-hours."]}}